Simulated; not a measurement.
{"property": "migration barrier of a dopant or an impurity", "host": "Ru", "host_structure": "hcp", "guest": "W", "defect": "W on a site of Ru, paired with a vacancy of Ru", "definition": "The highest point of the lowest path that was found on which the guest can travel without end in at least one direction, counted from the defect's lowest form (a form is a relaxed local minimum). As for diffusion in equilibrium, the path needn't pass through that form, though a guest that starts there has to get out of it first. Only paths on which the vacancy stays within 3.8 Å of the guest's site count, so the path has any way that the vacancy needs round the guest as well as their exchange. It leaves out the energy to form the vacancy.", "method": "Plane-wave PAW DFT in our DFT code, on the host's r²SCAN lattice, with the supercell fixed and all atoms free. Forms were relaxed from many starts and joined by climbing-image elastic bands, in r²SCAN at 420 eV, in 96 sites with 2×2×2 k-points. In all it took 8 relaxations and 17 bands in r²SCAN. r²SCAN's barrier is from single points on the deciding structures, at 520 eV with 4×4×4 k-points. It has no spin polarisation. There is no zero-point, thermal, spin–orbit or added dispersion term.", "known_errors": "r²SCAN missed 10 measured activation energies of solutes in Cu and Al by 0.23 eV on average (at worst 0.56 too low). No other host was checked. The search can miss a lower form or path. A second one, with other random starts and twice the effort, moved 3 of 97 barriers by over 0.1 eV. VASP, on the same structures, came within 0.02 eV of 18 r²SCAN barriers of closed-shell defects in hosts with a gap, on average, and 0.11 at worst.", "migration_barrier_eV": {"r2SCAN": 2.37}, "r2SCAN_barrier_is_for_travel": "in all three dimensions, to within about 0.05 eV", "highest_hop_in_which_the_guest_moves": {"top_over_the_lowest_form_eV": {"r2SCAN": 1.8}, "top_over_its_own_lower_end_in_r2SCAN_as_relaxed_eV": 1.86}, "diffusion_by_thermal_vacancies": {"about": "The activation energy is the formation energy, less the binding (positive if they attract), plus the migration barrier, all in r²SCAN.", "r2SCAN_vacancy_formation_eV": 2.89, "r2SCAN_binding_of_the_lowest_pair_eV": 0.04, "r2SCAN_activation_energy_eV": 5.22}, "directions": {"about": "These are r²SCAN's as relaxed, and those by extent count from form A. Directions and planes are in the conventional cell, and stand for their equivalents, which together may span more dimensions than one path does. All but the lowest had a lighter search, and so are upper bounds.", "r2SCAN_barriers_by_extent_of_travel_eV": {"within the (0 0 1) plane": 2.29, "in all three dimensions": 2.3}}, "path": {"about": "Structures and energies here are r²SCAN's as relaxed, before the final single points, and energies count from form A. A letter stands for all of a form's copies by symmetry, and a hop may be taken either way. Up to five of the lowest forms are listed, with those on the path. Other atoms than those named may lie well off their sites.", "forms": {"A": {"r2SCAN_energy_eV": 0.0, "is": "W on a site of Ru, with a site of Ru empty 2.6 Å from its own. Nearest to the guest are 11 Ru at 2.63 to 2.77 Å."}, "B": {"r2SCAN_energy_eV": -0.03, "is": "W on a site of Ru, with a site of Ru empty 3.8 Å from its own. Nearest to the guest are 12 Ru at 2.64 to 2.73 Å."}, "C": {"r2SCAN_energy_eV": 0.05, "is": "W on a site of Ru, with a site of Ru empty 2.7 Å from its own. Nearest to the guest are 11 Ru at 2.63 to 2.78 Å."}}, "hops": [{"hop": 1, "between": ["A", "B"], "largest_moves": "Ru by 2.7 Å", "r2SCAN_energies_along_it_eV": [0.0, 0.47, 1.85, 2.29, 2.03, 1.23, 0.46, -0.03], "is_the_highest": true}, {"hop": 2, "between": ["A", "A"], "largest_moves": "W by 2.5 Å", "r2SCAN_energies_along_it_eV": [0.0, 0.39, 1.4, 1.86, 1.33, 0.39, 0.0]}], "a_sequence_of_hops_that_repeats": [1, 2, 1], "at_the_highest_saddle": "Nearest to the guest are 12 Ru at 2.63 to 2.82 Å."}, "r2SCAN_as_relaxed_by_sites_in_the_supercell_eV": {"96": 2.32}, "structures": {"about": "The cells are the host's r²SCAN ones. The atoms are those within 4.5 Å of the guest, in Å from it, as r²SCAN relaxed them. The saddle needn't lie beside the lowest form.", "space_group": "P6_3/mmc (194)", "conventional_cell_ang": [[2.704, 0.0, 0.0], [-1.352, 2.342, 0.0], [0.0, 0.0, 4.261]], "supercell_ang": [[10.817, 0.0, 0.0], [-5.408, 9.368, 0.0], [0.0, 0.0, 12.784]], "lowest_form": ["W 0.00 0.00 0.00", "Ru -1.42 -0.75 2.08", "Ru -0.06 1.61 2.08", "Ru 1.30 -2.30 -0.06", "Ru 2.64 0.02 -0.06", "Ru 1.31 -0.75 -2.21", "Ru -1.40 -0.74 -2.17", "Ru -0.06 1.59 -2.17", "Ru -1.40 -2.33 -0.05", "Ru 1.32 2.38 -0.05", "Ru -2.77 0.04 -0.06", "Ru -1.42 2.38 -0.06", "Ru -0.05 -3.07 2.07", "Ru 2.64 1.58 2.07", "Ru -0.05 -3.08 -2.18", "Ru 2.65 1.58 -2.18", "Ru -2.76 1.60 2.08", "Ru -2.76 1.59 -2.19", "Ru -0.02 0.01 4.19", "Ru -0.05 0.03 -4.31"], "highest_saddle": ["W 0.00 0.00 0.00", "Ru -0.04 1.60 2.08", "Ru 2.64 0.01 -0.04", "Ru -1.39 -0.76 -2.15", "Ru 1.33 -0.76 -2.20", "Ru -0.04 1.58 -2.17", "Ru -1.34 -2.34 0.01", "Ru -1.57 -0.66 2.09", "Ru 1.33 2.37 -0.05", "Ru 1.35 -2.36 -0.16", "Ru -1.40 2.37 -0.06", "Ru -2.78 0.05 -0.06", "Ru 0.52 -1.83 2.09", "Ru 2.67 1.62 2.08", "Ru 2.66 1.57 -2.18", "Ru -0.04 -3.10 -2.19", "Ru -2.78 1.63 2.08", "Ru -2.74 1.59 -2.19", "Ru -0.01 -0.02 4.16", "Ru -0.04 0.01 -4.31"]}, "warnings_in_any_run_including_those_set_aside": {"cutoff_below_recommended": "The cutoff of 420 eV is below the recommended 500 eV.", "neb_end_point": "The last end point has a residual force of 0.199 eV/Å, so the barrier from this end point is underestimated."}, "run_times": ["a stretch of the search, which is many r²SCAN relaxations and elastic bands, in our DFT code, 3 runs (95 atoms): 1,723 to 6,633 s each on 16 vCPUs (AMD EPYC).", "r²SCAN single point, at the higher cutoff and on the finer mesh, in our DFT code, 7 runs (95 atoms): 279 to 425 s each on 16 vCPUs (AMD EPYC).", "r²SCAN relaxation and single point of a cell without the pair, in our DFT code, 3 runs (95 to 96 atoms): 349 to 405 s each on 16 vCPUs (AMD EPYC)."]}